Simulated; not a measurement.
{"formula": "NaCl", "space_group": "Fm-3m", "property": "relaxed structure and ground state", "method": {"name": "vdW-DF2", "program": "VASP 6.6.1", "in_general": "The crystal is relaxed with density functional theory in VASP, a plane-wave PAW code, using vdW-DF2, a nonlocal van der Waals functional, with spin. DFT starts from a learned potential's guess (PET-MAD or PET-OMat) where that lies near the starting structure, and from the starting structure too where the guess goes far. A few collinear magnetic orders are tried wherever a moment survives, and the relaxation keeps the starting symmetry unless such an order lowers it. All this is at 0 K, for perfectly ordered crystals, without zero-point energy, spin–orbit coupling or a Hubbard U. VASP gives the energies, forces and stresses, and our own optimiser moves the atoms and the cell, with the stress corrected for the finite cutoff."}, "structure": {"cell": {"a": 5.676}, "sites": [["Na", "4a", 0, 0, 0], ["Cl", "4b", 0.5, 0.5, 0.5]], "relaxed_in": "vdW-DF2", "starting_structure": "a measured one from the Crystallography Open Database", "before_relaxation": {"space_group": "Fm-3m", "cell": {"a": 5.639}, "sites": [["Na", "4a", 0, 0, 0], ["Cl", "4b", 0.5, 0.5, 0.5]]}}, "values": {"volume_Å3_per_atom": 22.86, "density_g_per_cm3": 2.12, "formation_energy_eV_per_atom": -2.124, "band_gap_eV": 4.87, "least_direct_gap_eV": 4.87, "magnetic_order": "none"}, "measured": ["Measured at 295 K: a = 5.639 Å (Jürgens et al., Inorganic Chemistry, 2000; COD 4300180). The relaxed volume is 2.0% larger."], "notes_on_the_results": {"notes": ["Relaxed NaCl: space group Fm-3m, 2 atoms in the primitive cell, 22.86 Å³ per atom, 2.12 g/cm³", "Neighbours: Na has 6 Cl at 2.84 Å [NaCl₆ octahedron]. Cl has 6 Na at 2.84 Å.", "Formation energy: −2.124 eV per atom, from bcc Na (space group Im-3m) and Cl₂ molecules.", "Magnetism: no moments survive from a start with parallel spins.", "Band gap (vdW-DF2): 4.87 eV, direct, at Γ."]}, "run_times": {"this_calculation": ["VASP, vdW-DF2 single point, 2 runs (2 atoms): 9 s (432 k-points) and 43 s (5×5×5 k-mesh, spin-polarised, light settings) on 16 vCPUs (AMD EPYC).", "The learned potential PET-OMat, finite-difference Hessian to precondition DFT's relaxation (2 atoms): 9 s on 4 vCPUs (AMD EPYC).", "VASP, vdW-DF2 relaxation (2 atoms, 5×5×5 k-mesh, 3 steps): 18 s on 16 vCPUs (AMD EPYC).", "VASP, vdW-DF2 single point with band energies (2 atoms, 6×6×6 k-mesh, bands at 53 k-points): 14 s on 16 vCPUs (AMD EPYC).", "Together these used 23 vCPU-minutes."]}}